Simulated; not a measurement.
{"formula": "Na2ZnSiTe4", "space_group": "I-42m", "property": "Bader charges", "method": {"name": "r²SCAN+rVV10, with Bader's analysis of the density", "program": "our DFT code", "known_error": "In our tests on over 100 crystals, our DFT code's and VASP's mean charges of an element differed by 0.01 e in the median, and by about 0.3 e at most, in perchlorates, where our DFT code's match a calculation with all the electrons."}, "notes": ["A Bader charge is not an oxidation state: in a salt it's usually smaller, and in an alloy it also counts how the atoms share the space.", "Our own script averages the atoms' charges, and gives any maximum of the density on a bond between two like atoms of a non-metal or metalloid to those atoms.", "The values leave out spin–orbit coupling.", "The remaining notes are on the crystal's structure and ground state.", "Without spin–orbit coupling, a narrow gap in r²SCAN+rVV10 of a compound of Sb, Te, Hg or Tl can be too wide as well as too narrow."], "values": {"mean_charges_e": {"Na": 0.86, "Zn": 0.6, "Si": 0.85, "Te": -0.79}, "mean_basin_volumes_Å3": {"Na": 10.7, "Zn": 15.9, "Si": 15.5, "Te": 42.5}}, "structure": {"cell": {"a": 8.121, "c": 6.765}, "sites": [["Na", "4c", 0, 0.5, 0], ["Zn", "2a", 0, 0, 0], ["Si", "2b", 0, 0, 0.5], ["Te", "8i", 0.1725, 0.1725, 0.2662]], "relaxed_in": "r²SCAN+rVV10", "starting_structure": "a calculated one, made by putting other elements into a structure from the Materials Project or the Crystallography Open Database and relaxing it with the learned potential PET-OMat"}, "ground_state": {"method": "r²SCAN+rVV10", "program": "our DFT code", "energy_above_hull_meV_per_atom": 29, "magnetic_order": "none"}, "run_times": {"this_property": ["Our DFT code, r²SCAN+rVV10 single point with Bader charges (8 atoms, 192 k-points): 42 s on 4 vCPUs (Intel Xeon)."]}}